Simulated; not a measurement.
{"formula": "BiTaO4", "space_group": "Pnna", "property": "Bader charges", "method": {"name": "r²SCAN, with Bader's analysis of the density", "program": "our DFT code", "known_error": "In our tests on over 100 crystals, our DFT code's and VASP's mean charges of an element differed by 0.01 e in the median, and by about 0.3 e at most, in perchlorates, where our DFT code's match a calculation with all the electrons."}, "notes": ["A Bader charge is not an oxidation state: in a salt it's usually smaller, and in an alloy it also counts how the atoms share the space.", "Our own script averages the atoms' charges, and gives any maximum of the density on a bond between two like atoms of a non-metal or metalloid to those atoms.", "The values leave out spin–orbit coupling.", "The remaining notes are on the crystal's structure and ground state.", "With spin–orbit coupling a gap in r²SCAN is usually too narrow, so it needn't be nearer the real one than the gap without."], "values": {"mean_charges_e": {"Bi": 2.0, "Ta": 3.05, "O": -1.26}, "mean_basin_volumes_Å3": {"Bi": 19.6, "Ta": 9.1, "O": 13.6}}, "structure": {"cell": {"a": 5.66, "b": 11.8, "c": 4.984}, "sites": [["Bi", "4c", 0.25, 0, 0.2209], ["Ta", "4d", 0.6363, 0.25, 0.25], ["O", "8e", 0.0848, 0.0977, 0.9123], ["O", "8e", 0.1435, 0.6959, 0.0059]], "relaxed_in": "r²SCAN", "starting_structure": "a measured one from the Crystallography Open Database"}, "ground_state": {"method": "r²SCAN", "program": "our DFT code", "energy_above_hull_meV_per_atom": 0, "magnetic_order": "none"}, "notes_on_the_results": {"notes": ["The remaining notes are on the crystal's structure and ground state.", "Without spin–orbit coupling, a wide gap in r²SCAN of an oxide of Bi is typically within about 10% of the measured edge of absorption."]}, "run_times": {"this_property": ["Our DFT code, r²SCAN single point with Bader charges (24 atoms, 120 k-points): 12 s on 16 vCPUs (AMD EPYC)."]}}